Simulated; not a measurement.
{"formula": "KPb2UCl8", "space_group": "P2/m", "property": "relaxed structure and formation energy", "method": {"name": "r²SCAN+U (U = 1 eV on uranium)", "program": "dft", "known_error": "On oxides and halides of Ce and uranium in our tests, it missed measured formation enthalpies by 0.04 eV per atom on average."}, "notes": ["A learned potential took the relaxation's first steps, and DFT finished it. No distortion of lower symmetry was looked for, except any that an order of spins or orbitals brings, so the crystal may be unstable against one.", "The values with spin–orbit coupling rest on a further run, with no atom moved and the spins started along c. All the others leave it out. Without spin–orbit coupling, the formation energy of a compound of Pb or Bi is probably too low.", "The hull is built from a list of measured and predicted phases of these elements, in the same method. Most of those were relaxed by a learned potential and then loosely by DFT, which in a few left the potential's cell as it was.", "The energies of the metals with a U, and of O₂, F₂ and Cl₂, each have a shift that is fitted to measured formation enthalpies.", "A label such as Cl1 counts that element's sites, in the structure's order.", "The formation energy is relative to bcc K, fcc Pb, uranium's fitted energy and Cl₂'s fitted energy.", "Our list of phases has no other structure of this formula, so none was compared.", "The moments on uranium are the spins alone, without the orbital moment, which opposes the spin and is usually as large or larger. The real moments on uranium, and their order, may be quite different, or they may vanish.", "Uranium has no stable isotope, so this crystal is radioactive.", "The formation energy isn't corrected for spin–orbit coupling.", "Without spin–orbit coupling, the gap in r²SCAN+U of a compound of Pb, Bi or Po can be far wider than the real one, as it is in PbTe and Bi₂Te₃.", "With spin–orbit coupling a gap in r²SCAN+U is usually too narrow, so it needn't be nearer the real one than the gap without.", "r²SCAN+U can choose the wrong magnetic order, or give one to a crystal that really has none."], "caution": "Some of these results are doubtful; see the notes after them.", "structure": {"cell": {"a": 6.587, "b": 8.924, "c": 6.802, "beta": 90.54}, "sites": [["K", "1a", 0, 0, 0], ["Pb", "2l", 0.5, 0.2442, 0.5], ["U", "1b", 0, 0.5, 0], ["Cl", "2m", 0.2708, 0, 0.6365], ["Cl", "2n", 0.2463, 0.5, 0.667], ["Cl", "4o", 0.2414, 0.2736, 0.1539]], "relaxed_in": "r²SCAN+U (U = 1 eV on uranium)", "before_relaxation": {"source": "a calculated one from the Alexandria database", "space_group": "P2/m", "cell": {"a": 6.66, "b": 8.981, "c": 6.891, "beta": 90.64}, "sites": [["K", "1a", 0, 0, 0], ["Pb", "2l", 0.5, 0.2455, 0.5], ["U", "1b", 0, 0.5, 0], ["Cl", "2m", 0.2806, 0, 0.6444], ["Cl", "2n", 0.252, 0.5, 0.681], ["Cl", "4o", 0.2305, 0.2771, 0.1625]]}}, "values": {"formation_energy_eV_per_atom": -1.789, "energy_above_hull_meV_per_atom": 56, "band_gap_eV": 1.59, "gap_is_direct": true, "least_direct_gap_eV": 1.59, "density_g_per_cm3": 4.05, "volume_Å3_per_atom": 33.32, "magnetic_order": "ferromagnetic", "kind_of_order_is_decided_in_this_method": false, "net_moment_μB_per_formula_unit": 3.0, "band_gap_with_spin_orbit_eV": 0.81, "dimensions_of_bonding": 3, "is_polar": false, "nearest_neighbours_Å": {"U–Cl": 2.77, "Pb–Cl": 2.81, "K–Cl": 3.06}, "neighbours": {"K": "6 Cl (2 at 3.06 and 4 at 3.09 Å) [KCl₆ octahedron, angles 76 to 104°]", "Pb": "6 Cl (2 at 2.81, 2 at 2.90 and 2 at 3.05 Å) [PbCl₆ octahedron, angles 78 to 99°]", "U": "6 Cl (4 at 2.77 and 2 at 2.80 Å) [UCl₆ octahedron, angles 86 to 94°]", "Cl1": "2 Pb at 2.81 Å and 1 K at 3.06 Å", "Cl2": "1 U at 2.80 Å and 2 Pb at 3.05 Å", "Cl3": "1 U at 2.77 Å, 1 Pb at 2.90 Å and 1 K at 3.09 Å"}, "lowest_mixture_of_other_formulas": [{"formula": "PbCl2", "space_group": "Pnma", "share_of_atoms": 0.5, "formation_energy_eV_per_atom": -1.383, "structure_is_from": "the Materials Project"}, {"formula": "KUCl4", "space_group": "Pnma", "share_of_atoms": 0.5, "formation_energy_eV_per_atom": -2.308, "structure_is_from": "our own calculations"}], "energy_above_that_mixture_meV_per_atom": 56}, "notes_on_the_results": {"notes": ["The lowest orders that were compared lie within 1 meV per magnetic atom of each other, so in this method the crystal would order only below about 10 K, if at all, unless other pairs of spins couple more strongly.", "Through its 6 Cl, Pb shares edges with 2 Pb, and corners with 4 U. Through its 6 Cl, U shares corners with 8 Pb. That count leaves out K.", "The magnetic order is undecided, since the lowest states are too close to rank with confidence.", "Occupations of the f shells' natural orbitals, out of 1 for each spin, with U = 1 eV on uranium: U, majority 1.00, 0.99 × 2, 0.04 × 3, 0.00 and minority 0.04, 0.03 × 2, 0.01 × 3, 0.00. These 5f orbitals are found without spin–orbit coupling, which would mix them, so the real states are combinations of them.", "The electrons with a U may settle in several states, and this is the lowest that a search found in this cell.", "The band gap is direct, at the zone-boundary point k = (0.5, 0, 0). Both edges of the gap belong to the majority spin. The valence bands are as high at Γ, to within 0.01 eV. Here k is in the reciprocal axes of the conventional cell."]}, "run_times": {"relaxation_and_ground_state": ["The learned potential PET-OMat, first guess at the structure, which DFT may not use (12 atoms): 8 s on 4 vCPUs (Intel Xeon).", "r²SCAN+U single point, 14 runs: from 29 s (12 atoms, 24 k-points, light settings) to 2.4 min (24 atoms, 12 k-points, spin-polarised, light settings) on 4 vCPUs (Intel Xeon), summing to 16 min.", "r²SCAN+U single point, 4 runs (spin-polarised): from 11 s (24 atoms, 16 k-points, light settings) to 68 s (24 atoms, 48 k-points) on 16 vCPUs, summing to 2.4 min.", "r²SCAN+U search for the lowest filling of the orbitals, 2 runs (12 atoms, 8 k-points, spin-polarised, light settings): 35 to 50 s each on 4 vCPUs (Intel Xeon).", "r²SCAN+U relaxation (12 atoms, 24 k-points, spin-polarised, 9 steps): 59 s on 16 vCPUs (AMD EPYC).", "r²SCAN+U single point with band energies, 2 runs (12 atoms, 96 k-points, spin-polarised): 47 s (bands at 68 k-points) and 59 s (bands at 36 k-points) on 16 vCPUs (Intel Xeon).", "r²SCAN+U single point with band energies (12 atoms, 16 k-points, bands at 12 k-points, spin-polarised): 62 s on 4 vCPUs (Intel Xeon).", "r²SCAN+U+SOC single point with band energies, 2 runs (12 atoms, 16 k-points): 2.6 min (bands at 12 k-points) and 3.0 min (with a search for the band edges over many further k-points) on 16 vCPUs.", "Together these used 4.1 vCPU-hours."]}}